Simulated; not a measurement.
{"formula": "Hf4PtGe", "space_group": "P4/mcc", "property": "orbital make-up of the electronic states", "method": {"name": "r²SCAN, with Löwdin's projections of the states", "program": "our DFT code", "known_error": "In our tests on 61 crystals, our DFT code and VASP agreed within 0.05 eV on a centre and 1 point on a share nine times in ten, but another choice of orbitals often changes a share by 10 to 60% of itself, and typically moves a centre by 0.1 eV, or by 0.3 for an early metal's d and 0.7 for a metal's p."}, "notes": ["Our DFT code projects the states on free atoms' orbitals, made orthogonal by Löwdin's method, and our own script averages over energy, so counts and shares are approximate.", "A shell's centre is the mean energy of the middle 80% of its filled states, over all its element's atoms, and its marks are the means around their 10% and 90% points. Its count includes its share of the bonds, so a formally empty shell has one too.", "Energies are from the Fermi level, and states are counted down to −12 eV, or −17 for Hf 5d, Ge 4s and Ge 4p. A shell may have gaps between its marks, so its centre is a mean and needn't be a level. Weight in a distant band can pull a mark far out, and the centre too.", "Densities of states are of both spins, and are converged to about 5%, except beside narrow peaks and in dips. Those at the Fermi level are averaged over about 0.1 eV, so beside a steep edge they take in its tail.", "The rest of the states lies in shells that aren't named, such as most elements' outer s, or in no orbital, as between the atoms. Most metals' empty p shells aren't projected on, so their neighbours' counts and shares take in part of that weight.", "These states are calculated without spin–orbit coupling, which would split Hf 5d and Pt 5d."], "values": {"filled_shells": {"Hf 5d": {"electrons_per_atom": 3.0, "centre_eV": -1.76, "lower_mark_eV": -5.2, "upper_mark_eV": -0.3}, "Pt 5d": {"electrons_per_atom": 8.8, "centre_eV": -4.42, "lower_mark_eV": -5.7, "upper_mark_eV": -2.5}, "Ge 4s": {"electrons_per_atom": 1.3, "centre_eV": -9.12, "lower_mark_eV": -11.1, "upper_mark_eV": -4.5}, "Ge 4p": {"electrons_per_atom": 3.1, "centre_eV": -3.25, "lower_mark_eV": -6.8, "upper_mark_eV": -1.1}}, "states_at_the_fermi_level_per_eV_per_atom": 0.83, "mean_states_per_eV_per_atom_in_ranges_from_the_fermi_level": {"−1.5 to 0 eV": 0.92, "−0.3 to 0 eV": 0.93, "0 to 0.3 eV": 0.65, "0 to 1.5 eV": 0.6}, "shares_at_the_fermi_level_percent": {"Hf 5d": 81, "Ge 4p": 3, "Pt 5d": 3, "Ge 4s": 1, "the rest": 12}, "states_at_the_fermi_level_per_eV_per_atom_of_its_element": {"Hf 5d": 1.01, "Pt 5d": 0.15, "Ge 4s": 0.036, "Ge 4p": 0.16}}, "structure": {"cell": {"a": 6.594, "c": 5.395}, "sites": [["Hf", "8m", 0.1565, 0.3407, 0], ["Pt", "2a", 0, 0, 0.25], ["Ge", "2c", 0.5, 0.5, 0.25]], "relaxed_in": "r²SCAN", "starting_structure": "a calculated one from the Alexandria database"}, "ground_state": {"method": "r²SCAN", "program": "our DFT code", "energy_above_hull_meV_per_atom": 47, "magnetic_order": "none"}, "notes_on_the_results": {"notes": ["Within 1.5 eV of the Fermi level the density of states, per eV and atom and averaged over about 0.1 eV, is highest (1.34) at −0.35 eV. It stays above half of that from −1.18 to +0.08 eV. Within 1.5 eV of the Fermi level it is lowest (0.40) at +0.90 eV."]}, "run_times": {"this_property": ["Our DFT code, r²SCAN single point with density of states (12 atoms, 252 k-points, 1,200-point k-mesh for the density of states): 46 s on 16 vCPUs (Intel Xeon)."]}}